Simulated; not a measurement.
{"formula": "Ag4Sb3Se8", "space_group": "R-3m", "property": "relaxed structure and formation energy", "method": {"name": "r²SCAN+rVV10", "program": "dft"}, "notes": ["A learned potential took the relaxation's first steps, and DFT finished it. No distortion of lower symmetry was looked for, except any that an order of spins or orbitals brings, so the crystal may be unstable against one.", "The values with spin–orbit coupling rest on a further run, with no atom moved. All the others leave it out.", "The hull is built from a list of measured and predicted phases of these elements, in the same method. Most of those were relaxed by a learned potential and then loosely by DFT, which in a few left the potential's cell as it was.", "In our tests the cohesive energies of 22 transition metals missed by 0.4 eV per atom on average, and a compound carries its elements' errors in proportion.", "The states at the Fermi level are averaged over about 0.1 eV.", "A label such as Ag1 counts that element's sites, in the structure's order.", "The formation energy is relative to fcc Ag, rhombohedral Sb and trigonal Se.", "Our list of phases has no other structure of this formula, so none was compared."], "structure": {"cell": {"a": 7.935, "c": 20.688}, "sites": [["Ag", "3a", 0, 0, 0], ["Ag", "3b", 0, 0, 0.5], ["Ag", "6c", 0, 0, 0.3671], ["Sb", "9d", 0.5, 0, 0.5], ["Se", "6c", 0, 0, 0.245], ["Se", "18h", 0.1581, 0.8419, 0.0842]], "relaxed_in": "r²SCAN+rVV10", "before_relaxation": {"source": "a calculated one from the Alexandria database", "space_group": "R-3m", "cell": {"a": 8.063, "c": 20.951}, "sites": [["Ag", "3a", 0, 0, 0], ["Ag", "3b", 0, 0, 0.5], ["Ag", "6c", 0, 0, 0.3665], ["Sb", "9d", 0.5, 0, 0.5], ["Se", "6c", 0, 0, 0.2443], ["Se", "18h", 0.1579, 0.8421, 0.0848]]}}, "values": {"formation_energy_eV_per_atom": -0.128, "energy_above_hull_meV_per_atom": 74, "cohesive_energy_eV_per_atom": 2.97, "band_gap_eV": 0.0, "states_at_fermi_level_per_eV_per_atom": 0.61, "unenhanced_sommerfeld_coefficient_mJ_per_K2_per_mol_of_atoms": 1.44, "density_g_per_cm3": 6.31, "volume_Å3_per_atom": 25.07, "magnetic_order": "none", "formation_energy_with_spin_orbit_eV_per_atom": -0.123, "band_gap_with_spin_orbit_eV": 0.0, "states_at_fermi_level_with_spin_orbit_per_eV_per_atom": 0.61, "dimensions_of_bonding": 3, "is_polar": false, "nearest_neighbours_Å": {"Ag–Se": 2.53, "Ag–Ag": 2.75, "Sb–Se": 2.81}, "neighbours": {"Ag1": "6 Se at 2.78 Å [AgSe₆ octahedron, angles 85 to 95°]", "Ag2": "2 Ag at 2.75 Å and 6 Se at 2.95 Å [AgSe₆ octahedron]", "Ag3": "4 Se (1 at 2.53 and 3 at 2.62 Å) and 1 Ag at 2.75 Å [AgSe₄ tetrahedron, angles 105 to 113°]", "Sb": "6 Se at 2.81 Å [SbSe₆ octahedron, angles 84 to 96°]", "Se1": "1 Ag at 2.53 Å and 3 Sb at 2.81 Å", "Se2": "3 Ag (1 at 2.62, 1 at 2.78 and 1 at 2.95 Å) and 2 Sb at 2.81 Å"}, "shortest_distances_of_other_pairs_Å": {"Ag–Sb": 3.97, "Sb–Sb": 3.97}, "lowest_mixture_of_other_formulas": [{"formula": "AgSbSe2", "space_group": "C2/c", "share_of_atoms": 0.8, "formation_energy_eV_per_atom": -0.231, "structure_is_by_analogy": true}, {"formula": "AgSe2", "space_group": "Pa-3", "share_of_atoms": 0.2, "formation_energy_eV_per_atom": -0.088, "structure_is_by_analogy": true}], "energy_above_that_mixture_meV_per_atom": 74}, "notes_on_the_results": {"notes": ["Through its 6 Se, Ag1 shares edges with 6 Sb, and corners with 12 Ag (Ag–Se–Ag 118 to 177°). Through its 6 Se, Ag2 shares faces with 2 Ag, edges with 6 Sb, and corners with 6 Ag (Ag–Se–Ag 177°). Through its 4 Se, Ag3 shares a face with 1 Ag, and corners with 3 Ag (Ag–Se–Ag 118°) and 9 Sb. Through its 6 Se, Sb shares edges with 4 Ag and 4 Sb, and corners with 6 Ag.", "No lower state came from starting with parallel spins."], "on_the_method": {"known_error": "On compounds with a large volume per atom in our tests, it missed measured formation enthalpies by 0.06 eV per atom and volumes by 1.7% on average. Its competing phases and elements may have used any of our builds. Put on one zero, their energies agreed within 0.13 meV per atom in nine of ten, but about one magnetic run in fifty ended in another state."}}, "run_times": {"relaxation_and_ground_state": ["The learned potential PET-MAD, first guess at the structure, which DFT may not use (15 atoms): 12 s on 4 vCPUs (AMD EPYC).", "r²SCAN+rVV10 single point, 2 runs (15 atoms): 17 s (3×3×3 k-mesh, spin-polarised) and 27 s (108 k-points, light settings) on 4 vCPUs.", "r²SCAN+rVV10 single point, 3 runs (15 atoms): from 7 s (108 k-points, spin-polarised, light settings) to 10 s (320 k-points) on 16 vCPUs, summing to 25 s.", "r²SCAN+rVV10 relaxation (15 atoms, 100 k-points, 6 steps): 18 s on 16 vCPUs (Intel Xeon).", "r²SCAN+rVV10 single point with band energies (15 atoms, 5×5×5 k-mesh, bands at 90 k-points): 27 s on 16 vCPUs (Intel Xeon).", "r²SCAN+rVV10 single point with density of states (15 atoms, 4×4×4 k-mesh, 8×8×8 k-mesh for the density of states): 20 s on 16 vCPUs (Intel Xeon).", "r²SCAN+rVV10+SOC single point with density of states (15 atoms, 4×4×4 k-mesh, 8×8×8 k-mesh for the density of states): 43 s on 16 vCPUs (Intel Xeon).", "Together these used 39 vCPU-minutes."]}}